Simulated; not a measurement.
{"formula": "Ti6O11", "space_group": "P-1", "property": "effective masses", "method": {"name": "r²SCAN+U without spin–orbit coupling or phonons, as the bare bands' conductivity masses, averaged over each edge's carriers at 300 K", "program": "The DFT code and BoltzTraP2 26.3.1"}, "notes": ["A carrier's mass is the harmonic mean over directions.", "The distance to the next band is the least at one k-point, among the states within 0.1 eV of the edge.", "The moments are held in their order, which a real crystal may have lost at 300 K. Another order, even of nearly the same energy, can halve or double a heavy mass.", "Values are capped at 50 mₑ. A heavier mass is only rough, and the interpolation's noise can make it far too light.", "These masses can depend strongly on the U, and with the same U two codes differed by a quarter in one of our tests. Real carriers in such a crystal may hop as small polarons, which are left out.", "The remaining notes are on the crystal's structure and ground state.", "r²SCAN+U can choose the wrong magnetic order, or give one to a crystal that really has none.", "A U can give moments to a compound with one d electron that really has none, as it does the metal SrVO₃, and VO₂, whose ions really pair."], "caution": "Some of these results are doubtful; see the notes after them.", "values": {"electron_mass_mₑ": 6.5, "electron_masses_by_direction_mₑ": {"at 3° from b": 3.6, "at 11° from the normal to the bc plane": 5.7, "normal to the ab plane": "over 50"}, "electron_density_of_states_mass_mₑ": 4.6, "effective_density_of_conduction_states_at_300_K_per_cm3": 2.5e+20, "distance_to_the_next_conduction_band_of_its_spin_eV": 0.0, "hole_mass_mₑ": 3.6, "hole_masses_by_direction_mₑ": {"along b": 1.2, "at 11° from the normal to the bc plane": 50, "normal to the ab plane": "over 50"}, "hole_density_of_states_mass_mₑ": 6.0, "effective_density_of_valence_states_at_300_K_per_cm3": 3.7e+20, "distance_to_the_next_valence_band_of_its_spin_eV": 0.15}, "structure": {"cell": {"a": 5.602, "b": 7.152, "c": 9.72, "alpha": 89.72, "beta": 79.41, "gamma": 71.28}, "sites": [["Ti", "2i", 0.1783, 0.3033, 0.0684], ["Ti", "2i", 0.1863, 0.801, 0.0638], ["Ti", "2i", 0.2269, 0.3659, 0.4175], ["Ti", "2i", 0.2213, 0.8651, 0.4183], ["Ti", "2i", 0.3095, 0.4317, 0.7593], ["Ti", "2i", 0.3164, 0.9355, 0.7552], ["O", "2i", 0.0038, 0.6035, 0.1074], ["O", "2i", 0.0519, 0.9269, 0.2433], ["O", "2i", 0.1023, 0.1465, 0.473], ["O", "2i", 0.1218, 0.484, 0.6128], ["O", "2i", 0.1908, 0.6999, 0.856], ["O", "2i", 0.2156, 0.0331, 0.9645], ["O", "2i", 0.3486, 0.2357, 0.2197], ["O", "2i", 0.369, 0.5774, 0.3467], ["O", "2i", 0.4014, 0.8032, 0.5775], ["O", "2i", 0.4337, 0.1445, 0.7043], ["O", "2i", 0.4814, 0.328, 0.9302]], "relaxed_in": "r²SCAN+U (U = 1.4 eV on Ti)", "starting_structure": "a measured one from the Crystallography Open Database"}, "ground_state": {"method": "r²SCAN+U", "program": "dft", "energy_above_hull_meV_per_atom": 2, "magnetic_order": "antiferromagnetic", "kind_of_order_is_decided_in_this_method": false}, "notes_on_the_results": {"notes": ["Electrons: 3.59 mₑ at 3° from b, 5.66 at 11° from the normal to the bc plane and over 220 normal to the ab plane, with a harmonic mean of 6.53. Their density-of-states mass, with all bands and valleys, is 4.62 mₑ. At the edge's own wavevector, the next band of its spin lies 0.10 eV higher. Among the states within 0.1 eV of the edge, that vertical distance falls to zero.", "Holes: 1.24 mₑ along b, 49.9 at 11° from the normal to the bc plane and 51000 normal to the ab plane, with a harmonic mean of 3.63. Their density-of-states mass, with all bands and valleys, is 6.03 mₑ. At the edge's own wavevector, the next band of its spin lies 0.29 eV lower. Among the states within 0.1 eV of the edge, that vertical distance falls to about 0.15 eV.", "The gap of these bands, 0.50 eV, is well under HSE06's, 1.09, but HSE06 can overstate the gaps of such compounds, so either may be the nearer.", "The real crystal may be a metal, without these band edges.", "The magnetic cell is twice as large as the crystal's primitive cell. That folds the bands, so the next band can be the same one, brought from another wavevector.", "The remaining notes are on the crystal's structure and ground state.", "The magnetic order is undecided, since the lowest states are too close to rank with confidence."], "on_the_method": {"known_error": "We have no test on magnets or on bands as narrow as its electrons' and holes', whose masses depend strongly on the functional and the U, and whose real carriers often hop as small polarons."}}, "run_times": {"this_property": ["r²SCAN+U single point with band energies, 6 runs (68 atoms, 72 k-points, spin-polarised): from 4.8 min (bands at 2 k-points) to 31 min (bands at 298 k-points) on 16 vCPUs, summing to 92 min.", "BoltzTraP2, band interpolation and Boltzmann transport (68 atoms, 34 bands, 573 irreducible k-points): 12 s on 4 vCPUs (AMD EPYC).", "Together these used 24 vCPU-hours."]}}